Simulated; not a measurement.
{"formula": "KGaSnSe4", "space_group": "I222", "property": "relaxed structure and ground state", "method": {"name": "vdW-DF-cx", "program": "VASP 6.6.1", "in_general": "The crystal is relaxed with density functional theory in VASP, a plane-wave PAW code, using vdW-DF-cx, a nonlocal van der Waals functional, with spin. DFT starts from a learned potential's guess (PET-MAD or PET-OMat) where that lies near the starting structure, and from the starting structure too where the guess goes far. A few collinear magnetic orders are tried wherever a moment survives, and the relaxation keeps the starting symmetry unless such an order lowers it. All this is at 0 K, for perfectly ordered crystals, without zero-point energy, spin–orbit coupling or a Hubbard U. VASP gives the energies, forces and stresses, and our own optimiser moves the atoms and the cell, with the stress corrected for the finite cutoff.", "caveats": ["The real crystal is tetragonal, of the TlSe type, with Ga and Sn mixed on one site and half its K sites empty. This is an ordered model of it, in I222."]}, "structure": {"cell": {"a": 6.442, "b": 8.11, "c": 8.115}, "sites": [["K", "2a", 0, 0, 0], ["Ga", "2c", 0, 0, 0.5], ["Sn", "2d", 0, 0.5, 0], ["Se", "8k", 0.2368, 0.17, 0.6638]], "relaxed_in": "vdW-DF-cx", "starting_structure": "a guess, made by ordering the partly filled sites of an entry of the Crystallography Open Database", "before_relaxation": {"space_group": "I222", "cell": {"a": 6.403, "b": 8.186, "c": 8.186}, "sites": [["K", "2a", 0, 0, 0], ["Ga", "2c", 0, 0, 0.5], ["Sn", "2d", 0, 0.5, 0], ["Se", "8k", 0.235, 0.1625, 0.6625]]}}, "values": {"volume_Å3_per_atom": 30.29, "density_g_per_cm3": 4.26, "formation_energy_eV_per_atom": -0.67, "band_gap_eV": 1.49, "least_direct_gap_eV": 1.49, "magnetic_order": "none"}, "notes_on_the_results": {"notes": ["Relaxed KGaSnSe₄: space group I222, 7 atoms in the primitive cell, 30.29 Å³ per atom, 4.26 g/cm³", "Neighbours: K has 8 Se (4 at 3.42 and 4 at 3.44 Å). Ga has 4 Se at 2.45 Å [GaSe₄ tetrahedron, angles 103 to 114°]. Sn has 4 Se at 2.56 Å [SnSe₄ tetrahedron, angles 97 to 117°]. Se has 1 Ga at 2.45 Å, 1 Sn at 2.56 Å (Ga–Se–Sn 80°) and 2 K at 3.42 and 3.44 Å. The shortest Ga–Sn distance is 3.22 Å.", "Formation energy: −0.670 eV per atom, from bcc K (space group Im-3m), α-Ga (space group Cmce), white Sn (space group I4_1/amd; vdW-DF-cx puts this form 56 meV per atom lower than grey Sn) and trigonal Se (space group P3_121).", "Magnetism: no moments survive from a start with parallel spins.", "Band gap (vdW-DF-cx): 1.49 eV, direct, at the zone-boundary point k = (0, 0, 1). Here k is in the reciprocal axes of the conventional cell."]}, "run_times": {"this_calculation": ["The learned potential PET-MAD, first guess at the structure, which DFT may not use (7 atoms): 12 s on 4 vCPUs (AMD EPYC).", "VASP, vdW-DF-cx single point, 2 runs (7 atoms): 37 s (3×3×3 k-mesh, spin-polarised, light settings) and 49 s (96 k-points) on 16 vCPUs (AMD EPYC).", "The learned potential PET-OMat, finite-difference Hessian to precondition DFT's relaxation (7 atoms): 11 s on 4 vCPUs (AMD EPYC).", "VASP, vdW-DF-cx relaxation (7 atoms, 3×3×3 k-mesh, 4 steps): 3.2 min on 16 vCPUs (AMD EPYC).", "VASP, vdW-DF-cx single point with band energies (7 atoms, 45 k-points, bands at 75 k-points): 66 s on 16 vCPUs (AMD EPYC).", "Together these used 93 vCPU-minutes."]}}